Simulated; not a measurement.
{"formula": "NaSrB5O9", "space_group": "P2_1/c", "property": "band gap", "method": {"name": "HSE06, without phonons or spin–orbit coupling, but for the values that name the coupling", "program": "dft"}, "notes": ["HSE06's band edges were sought on its k-mesh, at points where the ground state's bands lie at or near their edges, and where its own levels pointed to a narrower gap. So a place that symmetry doesn't fix is usually taken from those bands, and is only rough.", "Coordinates of k are in the reciprocal axes of the conventional cell."], "structure": {"cell": {"a": 6.491, "b": 13.95, "c": 8.04, "beta": 106.77}, "sites": [["Na", "4e", 0.0345, 0.085, 0.3497], ["Sr", "4e", 0.3989, 0.7287, 0.4399], ["B", "4e", 0.0558, 0.1441, 0.8685], ["B", "4e", 0.0867, 0.2479, 0.6243], ["B", "4e", 0.287, 0.5498, 0.7362], ["B", "4e", 0.3395, 0.1125, 0.7291], ["B", "4e", 0.4061, 0.5572, 0.1626], ["O", "4e", 0.0167, 0.726, 0.7549], ["O", "4e", 0.0119, 0.1715, 0.0311], ["O", "4e", 0.0727, 0.5588, 0.7002], ["O", "4e", 0.2496, 0.1916, 0.6003], ["O", "4e", 0.2698, 0.0208, 0.6449], ["O", "4e", 0.2813, 0.1268, 0.8872], ["O", "4e", 0.3323, 0.6469, 0.1433], ["O", "4e", 0.3719, 0.0393, 0.2921], ["O", "4e", 0.4215, 0.6248, 0.7268]], "relaxed_in": "r²SCAN", "starting_structure": "a calculated one from the Materials Project"}, "values": {"band_gap_eV": 7.08, "gap_type": "indirect, but nearly direct", "valence_top_at": "near k = (0.11, 0, −0.28)", "conduction_bottom_at": "Γ", "least_direct_gap_eV": 7.09, "least_direct_gap_at": "Γ", "band_gap_with_spin_orbit_eV": 7.08}, "ground_state": {"method": "r²SCAN", "program": "dft", "energy_above_hull_meV_per_atom": 0, "band_gap_eV": 5.89, "magnetic_order": "none"}, "notes_on_the_results": {"notes": ["At their nearest, the two edges' k-points lie 0.23 Å⁻¹ apart.", "Spin–orbit coupling doesn't change the gap in r²SCAN on this structure, and so is taken not to change HSE06's."], "on_the_method": {"known_error": "In our tests on 19 crystals other than halides to which it gave over 6 eV, HSE06 missed the measured gap, mostly an edge of absorption, by 0.65 eV on average, and was usually too narrow."}}, "run_times": {"this_property": ["HSE06 single point with band energies (64 atoms, 10 k-points, bands at 7 k-points): 31 s on 32 vCPUs (AMD EPYC).", "r²SCAN+SOC single point with band energies (64 atoms, 12 k-points, with a search for the band edges over many further k-points): 47 s on 16 vCPUs (AMD EPYC).", "Together these used 29 vCPU-minutes.", "Of these, the runs added for a study of the band edges with spin–orbit coupling (methods run: r²SCAN+SOC) used 13 vCPU-minutes.", "A calculation may also rest on runs that weren't added for it."]}}